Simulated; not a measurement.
{"formula": "Au4Zn2In", "space_group": "R-3m", "property": "optical response and colour of a metal", "method": {"name": "r²SCAN", "program": "dft", "known_error": "In our tests on 21 metals, its reflectance near 633 nm missed the measured one by 4 percentage points in the median, but by 19 to 28 in copper, TiN and AuAl₂, and in an earlier test by 38 in VN."}, "notes": ["The spectrum is that of independent particles, without local fields or spin–orbit coupling. The free electrons' damping isn't calculated, but taken as 0.1 eV. The transitions between bands are smeared by 0.1 eV, and their lifetimes, which would smooth peaks and dips, are left out.", "A reflectance is a flat surface's at normal incidence, and the colour is that of its mirror reflection in daylight. They and ε are means over polarisations. The film is free-standing and has that mean ε, and the sunlight is AM1.5G. The sphere is far smaller than the wavelength, and a value for a range is a mean over photon energy.", "r²SCAN puts the filled d bands of Au too high, so any transitions from them begin too low, in a true metal by some tenths of an eV.", "The lowest plasmon is taken as the first energy at which ε₁ rises through zero with an ε₂ under 2, or under 5 if that zero is sharp. The strongest peak of energy loss can lie far higher. Over 8 eV ε₁ often grazes zero, so the plasmon can be many eV wide, and another zero could have counted. Its energy hasn't been tested against measurement."], "structure": {"cell": {"a": 4.404, "c": 22.806}, "sites": [["Au", "6c", 0, 0, 0.1295], ["Au", "6c", 0, 0, 0.3929], ["Zn", "6c", 0, 0, 0.2424], ["In", "3a", 0, 0, 0]], "relaxed_in": "r²SCAN", "starting_structure": "a calculated one from the Alexandria database"}, "values": {"unscreened_plasma_energy_of_free_electrons_eV": 7.47, "least_unscreened_plasma_energy_over_polarisations_eV": 6.71, "polarisation_of_plasmon_and_onset": "across c", "lowest_plasmon_eV": 10.74, "interband_onset_eV": null, "reflectance_percent": {"450 nm": 77, "550 nm": 81, "633 nm": 85, "650 nm": 85}, "permittivity_at_633_nm": {"ε1": -25, "ε2": 12}, "interband_ε2": {"0.5 eV": 93, "0.75 eV": 64, "1 eV": 57, "1.25 eV": 32, "1.5 eV": 26, "2 eV": 11, "3 eV": 5.3, "5 eV": 3.7}, "plasmonic_quality_−ε1/ε2_at_633_nm": 2.1, "colour_CIELAB": {"L*": 93, "a*": 1, "b*": 4, "C*": 4}, "sunlight_absorbed_by_an_opaque_piece_percent": 17, "daylight_through_a_10_nm_film_percent": 27, "width_of_hyperbolic_range_eV": 0.0, "absorption_of_a_small_sphere_in_water_um2_per_um3": {"400 to 700 nm": 14, "700 to 1350 nm": 1.7}, "mean_interband_ε2_from_800_to_2500_nm": 51}, "ground_state": {"method": "r²SCAN", "program": "dft", "energy_above_hull_meV_per_atom": 77, "magnetic_order": "none"}, "notes_on_the_results": {"notes": ["The free electrons' plasma energy is 7.47 eV (7.8 across c and 6.7 along c). The plasmon is given for light polarised across c, where the crystal conducts best. That polarisation's ε₁ first rises through zero at 9.35 eV, but with an ε₂ of 2.3 that is too damped to count as a plasmon. With such a loss a zero counts only if its width is under a fifth of its energy, and this one's width is more than that energy. The lowest zero that is sharp, or has little loss, is the plasmon at 10.74 eV.", "For light polarised across c, the ε₂ of the transitions between bands is already over 1 at 0.3 eV, the lowest energy that is looked at, so no onset is given. A clear window, in which it stays under 1 just above the plasmon, is looked for only where the plasmon lies under 5 eV.", "Between 0.5 and 5 eV, a small sphere of it in water absorbs with its most prominent peak at 4.00 eV, where its cross-section for each volume is 121 μm² per μm³ and ε is −3.5 + 3.2i for the polarisation that absorbs most. The sphere's plasmon needs ε₁ near −3.5 and a small ε₂."]}, "run_times": {"this_property": ["r²SCAN single point with independent-particle optics (7 atoms, 500 k-points, 96 bands, k·p interpolation between the k-points): 35 s on 4 vCPUs (AMD EPYC)."]}}